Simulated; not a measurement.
{"formula": "FeTa2S6", "space_group": "C2/m", "property": "electric field gradients and quadrupole couplings", "method": {"name": "r²SCAN+rVV10", "program": "dft", "known_error": "In our tests on 74 crystals, none a known magnet or with a U, 83 quadrupole couplings lay typically 10% from the measured ones, but small ones can be far off, and in four salts with nearly degenerate d orbitals Fe's Mössbauer splittings were mostly 1.6 to 3 times too large."}, "notes": ["The gradients are for atoms at rest. Vzz is the tensor's principal value of largest size. A coupling is the size of eQVzz/h, for the isotope's tabulated quadrupole moment Q (Stone, IAEA, INDC(NDS)-0833, 2021). A site's number counts its element's sites in the structure's order.", "Spin–orbit coupling is left out, which can move the gradients at and beside Ta. In our tests it moved some heavy elements' by next to nothing, and Bi's in Bi₂Se₃ by over half.", "The gradients are those of the magnetic state, whose order, uneven filling of the orbitals or slight distortion can give a site a gradient or an asymmetry that the structure's symmetry forbids. Where it makes a site's atoms differ, the largest is given. An NQR line leaves out the hyperfine field of that order, which would split it.", "The remaining notes are on the crystal's structure and ground state.", "Without a U, r²SCAN+rVV10 can turn an insulating sulfide or selenide with moments into a metal, as r²SCAN did GaV₄S₈ in our tests, though most such metals had no gap in HSE06 either.", "r²SCAN+rVV10 can give a metal moments that are too large, or that the real one lacks, and can choose the wrong order."], "caution": "Some of these results are doubtful; see the notes after them.", "structure": {"cell": {"a": 12.09, "b": 3.286, "c": 9.897, "beta": 118.33}, "sites": [["Fe", "2a", 0, 0, 0], ["Ta", "4i", 0.3232, 0, 0.7127], ["S", "4i", 0.0055, 0, 0.2309], ["S", "4i", 0.2106, 0, 0.122], ["S", "4i", 0.3361, 0, 0.4581]], "relaxed_in": "r²SCAN+rVV10", "starting_structure": "a calculated one from the Alexandria database"}, "values": {"sites": {"Fe": {"Vzz_1e21_V_per_m2": 1.69, "asymmetry": 0.97}, "Ta": {"Vzz_1e21_V_per_m2": -7.82, "asymmetry": 0.64, "isotope": "181Ta", "quadrupole_coupling_size_MHz": 599, "highest_NQR_line_MHz": 123}, "S1": {"Vzz_1e21_V_per_m2": 5.32, "asymmetry": 0.93, "Vzz_axis": "at 30° to its shortest bond (to Fe)", "isotope": "33S", "quadrupole_coupling_size_MHz": 8.93, "highest_NQR_line_MHz": 5.07}, "S2": {"Vzz_1e21_V_per_m2": 3.8, "asymmetry": 0.53, "Vzz_axis": "at 19° to its shortest bond (to Fe)", "isotope": "33S", "quadrupole_coupling_size_MHz": 6.37, "highest_NQR_line_MHz": 3.33}, "S3": {"Vzz_1e21_V_per_m2": 2.34, "asymmetry": 0.04, "Vzz_axis": "at 47° to its shortest bond (to Ta)", "isotope": "33S", "quadrupole_coupling_size_MHz": 3.93, "highest_NQR_line_MHz": 1.97}}}, "ground_state": {"method": "r²SCAN+rVV10", "program": "dft", "energy_above_hull_meV_per_atom": 53, "magnetic_order": "antiferromagnetic", "kind_of_order_is_decided_in_this_method": false}, "notes_on_the_results": {"notes": ["By Löwdin's projections, S1's p orbital along the axis of Vzz holds 1.42 electrons, and the two across it 1.53 each on average; S2's p orbital along the axis of Vzz holds 1.45 electrons, and the two across it 1.51 each on average; S3's p orbital along the axis of Vzz holds 1.44 electrons, and the two across it 1.52 each on average. These counts move charge from anions to cations, so they compare only between sites with like neighbours, and to about 0.03 electron. In our tests an imbalance of under 0.2 electron followed the gradient poorly.", "At Fe and Ta, a coarser mesh of k-points may change the gradient by up to a quarter, or by 0.04 × 10²¹ V/m² where it is small.", "Where the asymmetry is near 1, Vzz's sign and axis say little.", "The remaining notes are on the crystal's structure and ground state.", "The magnetic order is undecided, since the lowest states are too close to rank with confidence."]}, "run_times": {"this_property": ["r²SCAN+rVV10 single point with electric field gradients, 2 runs (18 atoms, spin-polarised): 67 s (270 k-points) and 4.3 min (640 k-points) on 16 vCPUs (AMD EPYC).", "r²SCAN+rVV10 single point (18 atoms, 270 k-points, spin-polarised): 88 s on 16 vCPUs (AMD EPYC).", "Together these used 1.8 vCPU-hours."]}}